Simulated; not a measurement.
{"formula": "CdSnAs2", "space_group": "I-42d", "property": "relaxed structure and formation energy", "method": {"name": "r²SCAN+rVV10", "program": "dft", "known_error": "On compounds with a large volume per atom in our tests, it missed measured formation enthalpies by 0.06 eV per atom and volumes by 1.7% on average. Its competing phases and elements may have used one too. Put on one zero, their energies agreed within 0.13 meV per atom in nine of ten, but about one magnetic run in fifty ended in another state."}, "notes": ["A learned potential took the relaxation's first steps, and DFT finished it. No distortion of lower symmetry was looked for, except any that an order of spins or orbitals brings, so the crystal may be unstable against one.", "The values with spin–orbit coupling rest on a further run, with no atom moved. All the others leave it out.", "The hull is built from a list of measured and predicted phases of these elements, in the same method. Most of those were relaxed by a learned potential and then loosely by DFT, which in a few left the potential's cell as it was."], "caution": "Some of these results are doubtful; see the notes after them.", "structure": {"cell": {"a": 6.116, "c": 11.964}, "sites": [["Cd", "4a", 0, 0, 0], ["Sn", "4b", 0, 0, 0.5], ["As", "8d", 0.2541, 0.25, 0.125]], "relaxed_in": "r²SCAN+rVV10", "before_relaxation": {"source": "a calculated one from the Materials Project", "space_group": "I-42d", "cell": {"a": 6.146, "c": 12.042}, "sites": [["Cd", "4a", 0, 0, 0], ["Sn", "4b", 0, 0, 0.5], ["As", "8d", 0.2546, 0.25, 0.125]]}}, "values": {"formation_energy_eV_per_atom": -0.181, "energy_above_hull_meV_per_atom": 0, "cohesive_energy_eV_per_atom": 2.91, "band_gap_eV": 0.0, "states_at_fermi_level_per_eV_per_atom": 0.001, "unenhanced_sommerfeld_coefficient_mJ_per_K2_per_mol_of_atoms": 0.003, "density_g_per_cm3": 5.65, "volume_Å3_per_atom": 27.97, "magnetic_order": "none", "formation_energy_with_spin_orbit_eV_per_atom": -0.18, "band_gap_with_spin_orbit_eV": 0.0, "states_at_fermi_level_with_spin_orbit_per_eV_per_atom": 0.001, "dimensions_of_bonding": 3, "is_polar": false, "nearest_neighbours_Å": {"Sn–As": 2.61, "Cd–As": 2.64}, "neighbours": {"Cd": "4 As at 2.64 Å [CdAs₄ tetrahedron]", "Sn": "4 As at 2.61 Å [SnAs₄ tetrahedron]", "As": "2 Sn at 2.61 Å and 2 Cd at 2.64 Å"}, "lowest_mixture_of_other_formulas": [{"formula": "Cd2SnAs4", "space_group": "Pnma", "share_of_atoms": 0.533, "formation_energy_eV_per_atom": -0.145, "structure_is_by_analogy": true}, {"formula": "Sn4As3", "space_group": "R-3m", "share_of_atoms": 0.304, "formation_energy_eV_per_atom": -0.087, "structure_is_from": "the Materials Project"}, {"formula": "Cd3As2", "space_group": "I4_1/acd", "share_of_atoms": 0.163, "formation_energy_eV_per_atom": -0.152, "structure_is_from": "the Materials Project"}], "energy_above_that_mixture_meV_per_atom": -52}, "measured": ["The measured band gap is 0.26 eV, at an unstated temperature, from conductivity and the Hall effect, on a polycrystal, taken here to be of the form with space group I-42d (Matyáš and Höschl, Czechoslovak Journal of Physics, 1962).", "The measured Debye temperature is 228 K, from the low-temperature heat capacity, on a polycrystal (Gunatilleke et al., Inorganic Chemistry, 2020).", "The measured thermal conductivity of the lattice is 7.5 W/(m K), at 300 K, on a polycrystal (quoted by Parker and Singh, arXiv:1203.1802, 2012).", "The measured electron mobility is 12000 cm²/(V s), in crystals with 10¹⁷ to 10¹⁸ electrons per cm³ (quoted by Martinez et al., arXiv:1506.05371, 2015).", "A measured gap includes the effects of vibrations and of spin–orbit coupling, which usually narrow it, and an optical one is lower again by the exciton's binding. Where the gap is indirect, a value that isn't said to be direct or indirect may be the lowest direct gap.", "Measured: band gap 0.26 eV (chalcopyrite, 298 K).", "Measured: band gap 0.26 eV (chalcopyrite).", "Measured: density 5.72 g/cm³ (chalcopyrite).", "Measured: density 5.71 g/cm³ (chalcopyrite, 298 K).", "Measured: formation enthalpy -60.7 kJ/mol.", "Measured: formation enthalpy -60.7 kJ/mol, or -0.157 eV/atom."], "notes_on_the_results": {"notes": ["The states at the Fermi level are averaged over about 0.1 eV. The mesh of k-points doesn't resolve so few, so they and the Sommerfeld coefficient are only rough.", "Through its 4 As, Cd shares corners with 4 Cd (Cd–As–Cd 108°) and 8 Sn. Through its 4 As, Sn shares corners with 8 Cd and 4 Sn (Sn–As–Sn 110°).", "The formation energy is relative to hcp Cd, grey Sn and grey As.", "Another structure of this formula, one from the Materials Project in space group P-4m2, lies 24 meV per atom above the crystal.", "The relaxed crystal is itself among the listed phases, one from the Materials Project, and the Materials Project or the COD lists a sample in its space group.", "No moments survive from a start with parallel spins.", "Any gap is under 0.05 eV, as the valence and conduction bands touch or nearly do. They are at most 0.01 eV apart.", "With spin–orbit coupling any gap is at most 0.02 eV.", "Its bands, in r²SCAN+rVV10, touch or overlap only slightly, and that functional can close a real gap."]}, "run_times": {"relaxation_and_ground_state": ["r²SCAN+rVV10 single point, 4 runs (8 atoms): from 13 s (36 k-points, spin-polarised) to 29 s (432 k-points) on 4 vCPUs (Intel Xeon), summing to 80 s.", "r²SCAN+rVV10 relaxation (8 atoms, 75 k-points, 5 steps): 15 s on 4 vCPUs (Intel Xeon).", "r²SCAN+rVV10 relaxation (8 atoms, 200 k-points, 3 steps): 16 s on 16 vCPUs (Intel Xeon).", "r²SCAN+rVV10 single point with band energies, 2 runs (8 atoms, 200 k-points): 14 s (bands at 112 k-points) and 22 s (bands at 301 k-points) on 16 vCPUs (Intel Xeon).", "r²SCAN+rVV10 single point with band energies, 2 runs (8 atoms, 200 k-points): 10 s (bands at 3 k-points) and 14 s (bands at 15 k-points) on 4 vCPUs (Intel Xeon).", "r²SCAN+rVV10 single point with density of states (8 atoms, 75 k-points, 600-point k-mesh for the density of states): 29 s on 4 vCPUs (Intel Xeon).", "r²SCAN+rVV10+SOC single point with density of states (8 atoms, 75 k-points, 600-point k-mesh for the density of states): 40 s on 16 vCPUs (AMD EPYC).", "r²SCAN+rVV10+SOC single point with band energies (8 atoms, 75 k-points, bands at 9 k-points): 23 s on 16 vCPUs (Intel Xeon).", "Together these used 41 vCPU-minutes."]}}